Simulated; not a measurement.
{"formula": "Nb2TeSe3", "space_group": "P3m1", "property": "orbital make-up of the electronic states", "method": {"name": "r²SCAN+rVV10, with Löwdin's projections of the states", "program": "our DFT code", "known_error": "In our tests on 61 crystals, our DFT code and VASP agreed within 0.05 eV on a centre and 1 point on a share nine times in ten, but another choice of orbitals often changes a share by 10 to 60% of itself, and typically moves a centre by 0.1 eV, or by 0.3 for an early metal's d and 0.7 for a metal's p."}, "notes": ["Our DFT code projects the states on free atoms' orbitals, made orthogonal by Löwdin's method, and our own script averages over energy, so counts and shares are approximate.", "A shell's centre is the mean energy of the middle 80% of its filled states, over all its element's atoms, and its marks are the means around their 10% and 90% points. Its count includes its share of the bonds, so a formally empty shell has one too.", "Energies are from the Fermi level, and states are counted down to −17 eV. A shell may have gaps between its marks, so its centre is a mean and needn't be a level. Weight in a distant band can pull a mark far out, and the centre too.", "Densities of states are of both spins, and are converged to about 5%, except beside narrow peaks and in dips. Those at the Fermi level are averaged over about 0.1 eV, so beside a steep edge they take in its tail.", "The rest of the states lies in shells that aren't named, such as most elements' outer s, or in no orbital, as between the atoms. Most metals' empty p shells aren't projected on, so their neighbours' counts and shares take in part of that weight.", "These states are calculated without spin–orbit coupling, which would split Se 4p and Te 5p.", "The remaining notes are on the crystal's structure and ground state.", "r²SCAN+rVV10 can give a metal moments that are too large, or that the real one lacks, and can choose the wrong order."], "caution": "The crystal's structure or ground state is in some doubt; see the notes after the results.", "values": {"filled_shells": {"Nb 4d": {"electrons_per_atom": 4.1, "centre_eV": -2.76, "lower_mark_eV": null, "upper_mark_eV": -0.6}, "Te 5s": {"electrons_per_atom": 1.8, "centre_eV": -11.07, "lower_mark_eV": -12.1, "upper_mark_eV": -6.7}, "Te 5p": {"electrons_per_atom": 4.1, "centre_eV": -2.72, "lower_mark_eV": -5.0, "upper_mark_eV": -0.8}, "Se 4p": {"electrons_per_atom": 4.3, "centre_eV": -3.13, "lower_mark_eV": -5.0, "upper_mark_eV": -1.3}}, "states_at_the_fermi_level_per_eV_per_atom": 0.37, "mean_states_per_eV_per_atom_in_ranges_from_the_fermi_level": {"−1.5 to 0 eV": 0.58, "−0.3 to 0 eV": 0.26, "0 to 0.3 eV": 0.53, "0 to 1.5 eV": 0.24}, "shares_at_the_fermi_level_percent": {"Nb 4d": 74, "Se 4p": 18, "Te 5p": 3, "the rest": 5}, "states_at_the_fermi_level_per_eV_per_atom_of_its_element": {"Nb 4d": 0.82, "Te 5s": 0.007, "Te 5p": 0.061, "Se 4p": 0.13}}, "structure": {"cell": {"a": 3.53, "c": 13.151}, "sites": [["Nb", "1a", 0, 0, 0], ["Nb", "1a", 0, 0, 0.4751], ["Te", "1b", "1/3", "2/3", 0.6217], ["Se", "1b", "1/3", "2/3", 0.3538], ["Se", "1c", "2/3", "1/3", 0.1253], ["Se", "1c", "2/3", "1/3", 0.8745]], "relaxed_in": "r²SCAN+rVV10", "starting_structure": "a calculated one from the Open Quantum Materials Database"}, "ground_state": {"method": "r²SCAN+rVV10", "program": "our DFT code", "energy_above_hull_meV_per_atom": 21, "magnetic_order": "ferromagnetic", "kind_of_order_is_decided_in_this_method": false}, "notes_on_the_results": {"notes": ["Part of Nb 4d lies far down, among the s bands, which pull its lower mark down to −7.7 eV, so that isn't given as a value.", "Within 1.5 eV of the Fermi level the density of states, per eV and atom and averaged over about 0.1 eV, is highest (0.81) at −0.80 eV. Within 1.5 eV of the Fermi level it is lowest (0.043) at +1.05 eV.", "The remaining notes are on the crystal's structure and ground state.", "The magnetic order is undecided, since the lowest states are too close to rank with confidence."]}, "run_times": {"this_property": ["Our DFT code, r²SCAN+rVV10 single point with density of states (6 atoms, 432 k-points, 2,205-point k-mesh for the density of states, spin-polarised): 49 s on 16 vCPUs (AMD EPYC)."]}}